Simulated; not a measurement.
{"formula": "Ni6Ga2N", "space_group": "P4/mmm", "property": "electric field gradients and quadrupole couplings", "method": {"name": "r²SCAN", "program": "our DFT code", "known_error": "In our tests on 74 crystals, none a known magnet or with a U, 83 quadrupole couplings lay typically 10% from the measured ones, but small ones can be far off, and in four salts with nearly degenerate d orbitals Fe's Mössbauer splittings were mostly 1.6 to 3 times too large."}, "notes": ["The gradients are for atoms at rest. Vzz is the tensor's principal value of largest size. A coupling is the size of eQVzz/h, for the isotope's tabulated quadrupole moment Q (Stone, IAEA, INDC(NDS)-0833, 2021). A site's number counts its element's sites in the structure's order.", "The gradients are those of the magnetic state, whose order, uneven filling of the orbitals or slight distortion can give a site a gradient or an asymmetry that the structure's symmetry forbids. Where it makes a site's atoms differ, the largest is given. An NQR line leaves out the hyperfine field of that order, which would split it."], "caution": "Some of these results are doubtful; see the notes after them.", "structure": {"cell": {"a": 3.67, "c": 7.223}, "sites": [["Ni", "2e", 0, 0.5, 0.5], ["Ni", "2f", 0, 0.5, 0], ["Ni", "2g", 0, 0, 0.259], ["Ga", "2h", 0.5, 0.5, 0.2712], ["N", "1a", 0, 0, 0]], "relaxed_in": "r²SCAN", "starting_structure": "a calculated one, made by putting other elements into a structure from the Materials Project or the Crystallography Open Database and relaxing it with the learned potential PET-OMat"}, "values": {"sites": {"Ni1": {"Vzz_1e21_V_per_m2": -4.49, "asymmetry": 0.35, "isotope": "61Ni", "quadrupole_coupling_size_MHz": 17.6, "highest_NQR_line_MHz": 8.96}, "Ni2": {"Vzz_1e21_V_per_m2": -2.45, "asymmetry": 0.4, "isotope": "61Ni", "quadrupole_coupling_size_MHz": 9.6, "highest_NQR_line_MHz": 4.93}, "Ni3": {"Vzz_1e21_V_per_m2": 2.16, "asymmetry": 0.0, "isotope": "61Ni", "quadrupole_coupling_size_MHz": 8.45, "highest_NQR_line_MHz": 4.23}, "Ga": {"Vzz_1e21_V_per_m2": 0.85, "asymmetry": 0.0, "Vzz_axis": "along c", "isotope": "69Ga", "quadrupole_coupling_size_MHz": 3.53, "highest_NQR_line_MHz": 1.77}, "N": {"Vzz_1e21_V_per_m2": 1.68, "asymmetry": 0.0, "isotope": "14N", "quadrupole_coupling_size_MHz": 0.828, "highest_NQR_line_MHz": 0.621}}}, "ground_state": {"method": "r²SCAN", "program": "our DFT code", "energy_above_hull_meV_per_atom": 66, "magnetic_order": "ferromagnetic", "kind_of_order_is_decided_in_this_method": false}, "notes_on_the_results": {"notes": ["By Löwdin's projections, Ga's p orbital along the axis of Vzz holds 0.85 electrons, and the two across it 0.87 each on average. These counts move charge from anions to cations, so they compare only between sites with like neighbours, and to about 0.03 electron. In our tests an imbalance of under 0.2 electron followed the gradient poorly.", "The gradient at Ni1, Ni2 and Ni3 is less sure than the known error says. In our repeats of gradients over 0.3 × 10²¹ V/m² that passed our other checks, our DFT code's and VASP's sizes differed by over a quarter at 17 of 48 sites of Ni and 12 of 44 of Ir, against 4% of all others.", "At Ni1, Ni2, Ni3 and N, a coarser mesh of k-points may change the gradient by up to a quarter, or by 0.04 × 10²¹ V/m² where it is small.", "The remaining notes are on the crystal's structure and ground state.", "The magnetic order is undecided, since the lowest states are too close to rank with confidence. DFT often gives a metal weak moments that the real one lacks, so this one's may not be real."]}, "run_times": {"this_property": ["Our DFT code, r²SCAN single point with electric field gradients, 2 runs (9 atoms, spin-polarised): 2.3 min (1,960 k-points) and 2.5 min (3,872 k-points) on 16 vCPUs (AMD EPYC).", "Our DFT code, r²SCAN single point (9 atoms, 968 k-points, spin-polarised): 2.6 min on 4 vCPUs (AMD EPYC).", "Together these used 87 vCPU-minutes."]}}